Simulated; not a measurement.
{"subject": "Diffusion of one Co adatom on Ni(111)", "series": ["Adatoms on Ni(111), in which the adatom changes", "Co adatoms on metals' close-packed faces, in which the substrate's metal changes"], "substrate": "The cell has Ni₆₄ and one adatom, in 10.05 × 10.05 Å at 60°, and is 22.0 Å high. It was cut from the fcc crystal (a = 3.554 Å in RPBE), with close-packed rows along x, and its lowest 32 atoms are held. In RPBE the slab's moments of over 0.3 μB are all parallel. The clean slab was relaxed in each semilocal method, also from one random shake, which found nothing lower by over 0.02 eV. No other reconstruction was tried, whatever the real face does.", "method": {"RPBE": "Plane-wave PAW in the DFT code, with a cutoff of 420 eV (the middle of a smooth one), 3 × 3 k-points centred on Γ, Gaussian smearing of 0.15 eV extrapolated to zero, and a dipole correction. Spin is collinear, with a free moment. Each site and saddle is converged to 0.03 eV/Å on DFT's own forces, and each saddle's DFT curvature along its path is negative or nearly zero, unless a doubt says otherwise. Forces had an SCF tolerance of 1e-6 eV an atom, which is looser than the default. Each energy had the default, and the program's search for lower electronic states. In a magnetic slab that search keeps the order of the slab's moments.", "r²SCAN+rVV10": "Converged in the same way at its own lattice constant (-2.5%), with a cutoff of 510 eV. Its points began at RPBE's, and it had no search of its own for other sites or paths.", "search": "The learned potential PET-OMat-S v1.0.0, corrected to this case's 12 RPBE points, proposed the structures. From 6 unlike places it found 2 sites and traced 1 path between sites, and 4 exchanges with one surface atom, of which DFT followed the lowest if it came within about 0.6 eV of the hops. Every energy here is DFT's, but which sites a saddle joins, and the stability of each point in other directions, rest on that corrected potential. An exchange that DFT didn't follow can still end far below the adatom's lowest site.", "left_out": "The energies have no zero-point or thermal part, and no spin–orbit coupling. The cell is neutral, and the surface has no defects but those named."}, "known_errors": ["Against 87 measured barriers on flat faces, mostly of metals, r²SCAN+rVV10's median error is 26% (0.08 eV), more often too high than too low, which misses our mark of 20%. Between cases that share an adatom or a substrate and differ by over 0.1 eV, it has the right order in 169 of 186 pairs, with a mean error of 47% of the mean difference. The measurements have errors too, and those of different laboratories sometimes differ severalfold. On the 67 that all three have, the median errors are 25% in r²SCAN+rVV10, 26% in PBEsol and 19% in RPBE.", "Against 26 measured adsorption energies of metal atoms, nearly all on metals, r²SCAN+rVV10's median error is 26% (0.53 eV; always guessing the measured median gives 15%), and it binds too strongly in 21. That misses our mark of 10%.", "A harder search from other starts, begun on another potential, was made for 24 random cases of this sort. It changed none of 31 barriers by over 0.03 eV, and 2 more had a value in only one of the searches. Rearranged structures are only met by chance, and it met one over 0.1 eV below the usual search's lowest in 1 of those cases. In one its lowest site was 1.6 eV (20%) higher.", "In 15 random cases on flat metals, two more layers with a finer k-mesh and more vacuum changed barriers by a mean of 0.01 eV (2% of their mean size) and at most 0.03 eV, and adsorption energies by a mean of 0.04 eV (1% or less of their mean size) and at most 0.14 eV. In 1 case the larger cell gave no barrier. In one more the two cells' lowest sites were unlike structures, 2.8 eV apart.", "In 11 random cases on flat metals, a wider cell changed barriers by a mean of 0.01 eV (3% of their mean size) and at most 0.07 eV, and adsorption energies by a mean of 0.04 eV (1% of their mean size) and at most 0.11 eV. In one more the two cells' lowest sites were unlike structures, 1.1 eV apart."], "meanings": "An adsorption energy is from the clean slab and the free atom, and is negative where the atom binds. A barrier for hopping is the highest saddle on the lowest route that was found from the adatom's lowest site to a copy of it, less that site's energy. A structure counts as rearranged, and not as a site, if an atom of the slab has left its place, or if the adatom lies over 2 Å below where it would touch the slab from above (by covalent radii).", "energies_eV": {"barrier for hopping, in the easiest direction": {"RPBE": 0.098, "r²SCAN+rVV10": 0.07}, "adsorption energy": {"RPBE": -3.103, "r²SCAN+rVV10": -3.667}}, "rates_per_second": {"about": "At 25, 100, 250 and 400 °C, for crossing one copy of that saddle from the site that its barrier counts from, by transition-state theory with no tunnelling or recrossing. Every method takes RPBE's prefactors, which treat the adatom alone, on a held slab, as a quantum harmonic oscillator. The prefactors haven't been checked against measurements, and an error of 0.1 eV in a barrier changes a rate 49-fold at 25 °C and 5.6-fold at 400 °C.", "hopping, in the easiest direction": {"prefactor": "2.4e12, 2.4e12, 2.4e12, 2.4e12 (from vibrations of 3.1, 3.1 and 5.9 THz at the site, and 4.1 and 5.9 THz across the saddle)", "RPBE": "5.3e10, 1.1e11, 2.7e11, 4.4e11", "r²SCAN+rVV10": "1.6e11, 2.7e11, 5.1e11, 7.2e11"}}, "routes_in_RPBE": {"barrier for hopping, in the easiest direction": "Routes of this height span the whole plane. On the corrected potential one of them has 2 moves, of 1.5 and 1.5 Å, and advances by (-1.3, -2.2) Å."}, "sites_and_saddles_in_RPBE": {"lowest site": {"place": "an hcp hollow (above an atom of the second layer)", "nearest_neighbours_A": "3 Ni at 2.29", "height_over_the_clean_slab's_outermost_atom_A": 1.75, "most_displaced_atom_of_the_slab": "Ni, by 0.06 Å", "adatom's_Bader_charge_e": 0.19, "adatom's_Hirshfeld_moment_muB_along_the_top_layer's": 2.22, "change_in_the_work_function_eV": -0.51, "atoms_around_the_adatom_A": "Co 0.00 0.00 0.00; Ni -1.30 0.75 -1.73; Ni 1.30 0.75 -1.73; Ni 0.00 -1.50 -1.73; Ni 0.00 2.90 -1.72; Ni -2.51 -1.45 -1.72; Ni 2.51 -1.45 -1.72; Ni 0.00 0.00 -3.78"}, "saddle of the hop": {"energy_over_the_lowest_site_eV": 0.098, "place": "a bridge", "nearest_neighbours_A": "2 Ni at 2.23, 1 Ni at 2.61", "height_over_the_clean_slab's_outermost_atom_A": 1.74, "most_displaced_atom_of_the_slab": "Ni, by 0.11 Å", "adatom's_Bader_charge_e": 0.19, "adatom's_Hirshfeld_moment_muB_along_the_top_layer's": 2.24, "change_in_the_work_function_eV": -0.51, "adatom's_rough_share_of_the_motion_along_the_path": 0.94, "atoms_around_the_adatom_A": "Co 0.00 0.00 0.00; Ni -1.36 -0.10 -1.77; Ni 1.36 -0.10 -1.77; Ni 0.00 2.02 -1.65; Ni 0.00 -2.22 -1.65; Ni -2.53 2.08 -1.73; Ni 2.53 2.08 -1.73; Ni -2.53 -2.29 -1.73; Ni 2.53 -2.29 -1.73; Ni 0.00 -0.83 -3.77; Ni -3.79 -0.11 -1.74; Ni 3.80 -0.11 -1.74; Ni 1.26 1.34 -3.76; Ni -1.26 1.34 -3.76"}, "other site 1": {"energy_over_the_lowest_site_eV": 0.021, "place": "an fcc hollow (above no atom of the second layer)", "nearest_neighbours_A": "3 Ni at 2.29", "height_over_the_clean_slab's_outermost_atom_A": 1.77, "most_displaced_atom_of_the_slab": "Ni, by 0.06 Å", "adatom's_Bader_charge_e": 0.19, "adatom's_Hirshfeld_moment_muB_along_the_top_layer's": 2.22, "change_in_the_work_function_eV": -0.52, "atoms_around_the_adatom_A": "Co 0.00 0.00 0.00; Ni 1.30 -0.75 -1.74; Ni -1.29 -0.75 -1.74; Ni 0.00 1.50 -1.73; Ni 0.00 -2.90 -1.74; Ni -2.51 1.45 -1.74; Ni 2.52 1.45 -1.74; Ni 0.00 -1.45 -3.79; Ni -1.25 0.73 -3.79; Ni 1.26 0.73 -3.79"}}, "clean_surface": {"work_function_eV": {"RPBE": 4.86, "r²SCAN+rVV10": 4.98}, "top_layer's_d_band_centre_from_the_Fermi_level_eV": {"RPBE": {"Ni": -1.41}}, "largest_Hirshfeld_moment_of_an_atom_muB": {"RPBE": 0.71, "r²SCAN+rVV10": 0.84}}, "free_atom": {"moment_muB": {"RPBE": 3.0, "r²SCAN+rVV10": 3.0}}, "run_times": ["r²SCAN+rVV10 relaxation of a bulk metal in the DFT code (1 atoms): 9 s on 8 vCPUs (AMD EPYC).", "r²SCAN+rVV10 relaxation of a clean slab (64 atoms): 390 s on 16 vCPUs (AMD EPYC).", "RPBE relaxation of a bulk metal in the DFT code (1 atoms): 8 s on 8 vCPUs (AMD EPYC).", "RPBE relaxation of a clean slab, 2 runs (64 atoms): 31 to 157 s each on 16 vCPUs (AMD EPYC).", "search for sites and paths on the learned potential PET-OMat-S v1.0.0 (65 atoms): 97 s on 8 vCPUs (AMD EPYC).", "RPBE single points that steer the search in the DFT code, 3 runs (65 atoms): 108 to 418 s each on 16 vCPUs (AMD EPYC, Intel Xeon).", "search for sites and paths on the learned potential PET-OMat-S v1.0.0, corrected to the DFT points so far, 2 runs (65 atoms): 88 to 127 s each on 8 vCPUs (AMD EPYC, Intel Xeon).", "RPBE points that settle a minimum, and its search for lower states, in the DFT code, 2 runs (65 atoms): 277 to 304 s each on 16 vCPUs (Intel Xeon).", "RPBE points that settle a saddle, and its search for lower states, in the DFT code (65 atoms): 678 s on 16 vCPUs (Intel Xeon).", "RPBE single point of a clean slab, with the search for lower states, in the DFT code (64 atoms): 146 s on 16 vCPUs (AMD EPYC).", "RPBE states of a free atom in the DFT code (1 atoms): 30 s on 8 vCPUs (AMD EPYC).", "RPBE single points for the adatom's vibrations in the DFT code, 2 runs (65 atoms): 325 to 729 s each on 16 vCPUs (AMD EPYC).", "r²SCAN+rVV10 single point of a clean slab, with the search for lower states, in the DFT code (64 atoms): 299 s on 16 vCPUs (AMD EPYC).", "r²SCAN+rVV10 states of a free atom in the DFT code (1 atoms): 152 s on 8 vCPUs (AMD EPYC).", "r²SCAN+rVV10 points that settle a minimum, and its search for lower states, in the DFT code, 2 runs (65 atoms): 777 to 813 s each on 16 vCPUs (AMD EPYC, Intel Xeon 6975P-C).", "r²SCAN+rVV10 points that settle a saddle, and its search for lower states, in the DFT code (65 atoms): 1,835 s on 16 vCPUs (AMD EPYC 9755)."]}